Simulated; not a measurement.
{"formula": "Rb2KHoF6", "space_group": "P2_1/c", "property": "vacancy", "of": {"defect": "Rb vacancy", "charge": 0}, "method": {"name": "r²SCAN supercell, relaxed in a fixed cell", "program": "our DFT code", "known_error": "In 25 pure metals the vacancy's energy was 0.3 eV from the measured one on average and up to 1.1 eV off, and five vacancies other than O's in compounds with a gap were 0.2 to 1.1 eV too low; no alloy or metallic compound was checked, and of magnetic compounds only two oxides, whose O vacancies were 0.3 and 0.9 eV too high."}, "notes": ["It is in a supercell of 80 atoms that repeats every 12.9 Å.", "The 4f electrons of Ho are held in the core, so a vacancy's electrons or holes can't change their number here. If they do in the real crystal, the vacancy takes less energy.", "In the compound the chemical potential of Rb is at most its element's, and wherever it is lower, the vacancy costs less by as much.", "Only the neutral defect was calculated, though in a crystal with a gap a charged one may cost less.", "The remaining notes are on the crystal's structure and ground state.", "Ho is calculated as trivalent, with its 4f electrons held in the core, so their moment and levels are left out. Its PAW file is pslibrary's, regenerated with an added f projector that was set by agreement with VASP.", "The gap in r²SCAN is usually too narrow, but the 4f levels that are left out, above all Pr's and Tb's, can really lie inside a wide gap, and make the real one narrower still."], "caution": "Some of these results are doubtful; see the notes after them.", "values": {"formation_energy_with_its_atom_put_in_its_element_eV": 7.12, "the_same_with_no_atom_moved_eV": 7.57, "element_as": "bcc Rb (space group Im-3m)", "change_of_net_moment_without_4f_moments_muB": null}, "structure": {"cell": {"a": 6.458, "b": 6.621, "c": 11.185, "beta": 124.97}, "sites": [["Rb", "4e", 0.2357, 0.0447, 0.7485], ["K", "2a", 0, 0, 0], ["Ho", "2d", 0.5, 0, 0.5], ["F", "4e", 0.1911, 0.1859, 0.4591], ["F", "4e", 0.2656, 0.7356, 0.4471], ["F", "4e", 0.3628, 0.0358, 0.2743]], "relaxed_in": "r²SCAN", "starting_structure": "a calculated one from the Open Quantum Materials Database"}, "ground_state": {"method": "r²SCAN", "program": "our DFT code", "energy_above_hull_meV_per_atom": 0, "magnetic_order_without_4f_moments": "none"}, "notes_on_the_results": {"notes": ["Relaxing moves the nearest atoms: 8 F by 0.20 to 0.39 Å outwards. The only distance that shortens by 0.4 Å or more, to under 3.6 Å, is F–Rb, from 3.76 to 3.24 Å.", "It has a moment of 0.56 μB. This cell's electrons don't divide between the spins in whole numbers, as a lone defect's would, so its moment is unsure. The crystal's gap in r²SCAN is 7.33 eV, and the vacancy leaves 1.0 holes in the valence band or near it.", "Many real oxides, nitrides and halides trap a hole on one or two anions beside a cation's vacancy, and a functional without exact exchange tends to spread it. So such a vacancy's empty levels may lie much deeper in the gap, and nothing here shows that it is a shallow acceptor.", "A learned potential (PET-OMat) gave DFT its first guess, and found no other low minimum by pushing the atoms around this vacancy. From the undistorted crystal, DFT reached the same energy."]}, "run_times": {"this_property": ["The learned potential PET-OMat, relaxations of a supercell with a vacancy (79 atoms, 1 defect position): 68 s on 16 vCPUs (AMD EPYC).", "Our DFT code, r²SCAN relaxation in a fixed cell, 5 runs (4 k-points): from 24 s (80 atoms, 4 steps) to 71 s (79 atoms, spin-polarised, 5 steps) on 16 vCPUs (AMD EPYC), summing to 3.7 min.", "Our DFT code, r²SCAN single point, 6 runs (79 atoms, spin-polarised): from 31 s (4 k-points) to 2.2 min (12 k-points) on 16 vCPUs (AMD EPYC), summing to 5.9 min.", "Our DFT code, r²SCAN single point, 2 runs (20 atoms): 14 s (16 k-points) and 22 s (48 k-points) on 4 vCPUs (AMD EPYC).", "Together these used 2.9 vCPU-hours.", "Its runs, timed or not, include those on the perfect crystal, but not any shared ones behind its element's energy."]}}